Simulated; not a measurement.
{"formula": "Al2W3O12", "space_group": "Pbcn", "property": "the electronic and static permittivities, Born charges and optical vibrations at Γ", "method": {"name": "the dielectric response, starting from the crystal as relaxed in r²SCANh", "program": "our DFT code", "run_in": "r²SCANh", "as_run": ["Our DFT code calculated the response to a field by perturbation theory in r²SCANh, for the relaxed crystal."], "by_quantity": ["birefringence: r²SCANh, of the electrons alone, at long wavelengths; in size", "refractive index: r²SCANh, of the electrons alone, at long wavelengths"], "in_general": "Perturbation theory gives the electronic permittivity and, except in most magnets, the Born charges. Where it can't take the ground state's functional, another stands in. Harmonic vibrations give the ions' part. Against measurements, r²SCAN's electronic permittivity was typically 5% off (HSE06's 2%), at worst 31% high or 66% low, and the top frequency 3%. Across 120 crystals, r²SCAN's static permittivity was typically 4% off below 20, and 21% above. Our DFT code gives the electrons' response and force constants. A repeat uses VASP. Our own scripts take slopes where runs give only forces or Berry phases, impose symmetry and sum rules, find the modes, and apply Gonze and Lee's formulas."}, "structure": {"cell": {"a": 12.587, "b": 9.055, "c": 9.139}, "sites": [["Al", "8d", 0.1194, 0.2503, 0.0345], ["W", "4c", 0, 0.5241, 0.25], ["W", "8d", 0.1448, 0.1033, 0.3808], ["O", "8d", 0.0211, 0.1818, 0.4268], ["O", "8d", 0.0644, 0.365, 0.8812], ["O", "8d", 0.0956, 0.4102, 0.1646], ["O", "8d", 0.1393, 0.0896, 0.9082], ["O", "8d", 0.1698, 0.1372, 0.1934], ["O", "8d", 0.2445, 0.1821, 0.492]], "relaxed_in": "r²SCANh", "starting_structure": "a calculated one from the Materials Project"}, "values": {"electronic_permittivity": 2.79, "static_permittivity": null, "refractive_index": 1.671, "birefringence": 0.018, "lowest_optical_vibration_at_Γ_in_cm⁻¹": null, "highest_vibration_at_Γ_without_the_longitudinal_shift_in_cm⁻¹": null, "highest_vibration_at_Γ_with_the_longitudinal_shift_in_cm⁻¹": null}, "notes_on_the_results": {"notes": ["Our DFT code calculated the response to a field by perturbation theory in r²SCANh, for the relaxed crystal.", "Electronic permittivity ε∞, with the ions held: 2.76 along a, 2.82 along b and 2.80 along c, with a mean of 2.79. Well below the gap and above the vibrations, the mean gives a refractive index of 1.671, and the birefringence is 0.018.", "Born charges in e, as means over directions, with their range over an element's sites: Al +4.24, W +3.83 to +3.92, O −1.79 to −1.61.", "The run for the vibrations at Γ was stopped at our time limit, so neither they nor the static permittivity are given."]}, "run_times": {"this_calculation": ["Our DFT code, r²SCANh DFPT Γ-point phonons with their ground state, unfinished (68 atoms, 4 k-points): 10 h on 32 vCPUs (Intel Xeon).", "Our DFT code, r²SCANh single point (68 atoms, 4 k-points): 47 s on 16 vCPUs (AMD EPYC).", "Our DFT code, r²SCANh DFPT permittivity and Born charges with their ground state (68 atoms, 4 k-points): 29 min on 32 vCPUs (AMD EPYC).", "Together these used 336 vCPU-hours."]}}